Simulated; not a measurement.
{"title": "A matched pair for the selective deposition of Mo: MoO₂Cl₂, with BuSH as the inhibitor, on Mo(110) and on ZrO₂", "precursor": "MoO₂Cl₂ [dichlorodioxomolybdenum]", "inhibitor": "BuSH [butanethiol]", "co-reactant": "H₂ [hydrogen]", "series": ["Selective deposition: MoO₂Cl₂ [dichlorodioxomolybdenum], after each inhibitor, on two surfaces. The first is bare Mo(110), and the second is hydroxylated monoclinic ZrO₂(-111), with 4.5 bridging OH per nm²", "Selective deposition: MoO₂Cl₂ [dichlorodioxomolybdenum], after BuSH [butanethiol], on two surfaces. The first is bare Mo(110), and the second is each member in turn"], "method": "Plane-wave PAW DFT, on periodic slabs. Learned potentials quenched any glass and proposed the poses and paths, and r²SCAN+rVV10 refined the lowest, so it gives the structures, bond lengths and charges. The other functionals' energies are single points on those structures, with hybrids only where the slab has a gap. A lower pose or path may exist, and only a few sorts of first reaction were searched. On a layer those were up to three sorts at what is left of the surface, and one attack on the inhibitor.", "known_errors": "Such calculations failed our test of whether they predict a measured selectivity. A kinetic rule, which we fixed beforehand, turned their energies into a call of growth on one surface, on the other, or with no selectivity. It was right for 22 of 50 published cases (44%), where always saying “no selectivity” is right for 25. Of the 25 selective cases it got 6 and had 3 backwards, and it called 9 of the other 25 selective. Where all the functionals agreed it was right for 19 of 38. On 24 further cases it got 11, as does that same guess. This tests the slabs, the energies and that rule together, and says nothing of any one energy's accuracy. The simpler comparisons of rates that are given here weren't tested themselves, and neither they nor the methods' agreement should be read as a forecast of whether or where a film grows. Each surface is one small, ideal patch, which is taken to stay as it is. A rate is that of the most reactive site that was found, however scarce, so a face with few such sites can seem as reactive as one with many. Steps, grain boundaries, dirt, later reactions, the precursor's decomposition in the gas and the growth of nuclei are left out, so a ratio of first steps' rates isn't a film's selectivity. This method's transition states missed our check against measurements: r²SCAN+rVV10 put 18 of 19, mostly of small molecules on silicon and metals, lower against the gas than experiments do, and was off by 0.38 eV on average (76% of their mean size, or 3.7 decades in a rate at 250 °C), and rev-vdW-DF2 by 0.30 eV (59%). A second check judged r²SCAN+rVV10's mean errors by pass marks that we fixed beforehand. Its measurements are mostly of small molecules, and its desorptions mostly of weakly bound ones, near 200 K. The 55 free-energy barriers to desorption from metals were 22% off, mostly too high, which passes, but is no better than guessing one value for all (rev-vdW-DF2 was 30% off, mostly too low, and misses). Without Au and Ag r²SCAN+rVV10's error is 32%, which would miss. The 31 on bare oxides and graphite were 18% off, which passes (rev-vdW-DF2 was 29% off, and misses). The 20 prefactors of desorption were 1.5 decades off, mostly too high, which only just passes, but is no better than guessing one value for all. The 16 free-energy barriers to a first reaction on metals were 26% off, mostly too low, which misses (rev-vdW-DF2 was 26% off, mostly too low, and misses). The 14 free-energy barriers to a layer's decomposition on metals were 51% off, mostly too high, which misses, and is no better than guessing one value for all (rev-vdW-DF2 was 50% off, and misses). The worst was four times too high, in a perfect layer that left its fragments no free site, and 3 more layers gave no value. The 10 chances that a precursor reacts at a collision were 4.2 decades off, too high in 8, which misses, and is no better than guessing one value for all (rev-vdW-DF2 was 4.0 decades off, too high in 8, and misses). About half of those references are our estimates from the dose that saturates a face, whereas the calculation is for its best site. The 12 chances that H₂ or CH₄ reacts at a collision with a metal were 1.6 decades off, too high in 12, which passes (rev-vdW-DF2 was 1.0 decades off, too high in 10, and passes). The 43 full layers' densities were 27% off, which misses. On metals the outcome was right for 42 of 43 molecules that react on heating, and 18 of 27 that leave whole, which misses. Another 5 of its slowest cases hadn't ended. No rate was checked for a precursor of Mo, Ru or Hf, on a native oxide, or for any precursor on a layer.", "definitions": "Energies are electronic ones, in eV, with no zero-point term. A binding energy, a top and a reaction energy count from the surface and the molecule apart, and are negative where they lie lower. A reaction's top is its highest saddle, or what stands in for one, and its products may lie higher still. Its barrier is that top above the whole molecule's bound state, as it's given. No barrier was searched between that state and the gas or a path's start, so the desorption barrier is taken as the binding's size. A reaction's values are those of the site where its path was followed, and its product may lie lower at another. A table of the fastest reaction's rates takes each method's own fastest at each temperature. But on a layer each reaction's way in from the gas was followed too, and gives the top where it's the harder step. A layer's loss counts from the intact layer, with any co-reactant apart. It's that of one of the better-held molecules, so a weaker one may go sooner, and the last ones later. A method that has no value for it is given r²SCAN+rVV10's in the fates. Those and the uptakes are a freshly dosed layer's, before any co-reactant. A star marks what is bound to the surface, and ·H a molecule or ligand that has taken up a hydrogen.", "rates": {"about": "Rates are by transition-state theory, from each named method's energies on r²SCAN+rVV10's structures, with a value for each temperature. The spread is the range of the methods' logarithms. rev-vdW-DF2 and optB88-vdW are close kin, so their agreement shows little. Gases are ideal, with their translation, rigid rotation, symmetry number and spin. Calculated vibrations are r²SCAN+rVV10's harmonic ones, of the whole molecule and of the surface's light atoms that it engages. A small imaginary one counts as real, and any under 50 cm⁻¹ is raised to that. Vibrations from the clean face are r²SCAN+rVV10's harmonic ones for the same sort of state without the inhibitor, so they leave out any entropy that crowding takes. Estimated vibrations come from a rule of ours, which turns a gas's rigid motions into soft vibrations and is fitted to calculated ones, so their prefactors are only typical ones. On 919 calculated states, most of them outside that fit, it misses the free energy's thermal part by 12% on average (about 13-fold in a rate at 280 °C), and by far more with bulky ligands, so it's shifted to match a like calculated state where there is one. Every site is taken to cover 0.2 nm², to match the calculated one, to ignore its neighbours and to trap each molecule that strikes it while it's empty. Desorption follows from that by detailed balance. “At once” marks a constant over kT/h, about 10¹³ s⁻¹, where this theory fails and no spread is given. A reaction's rate is how fast an unreacted site is converted for good, if that were its only reaction. A product can fall back until its by-product leaves, or until a further step uses it up, which is assumed to take a second. Only the time that a site spends unreacted is counted, unless a reaction's note says otherwise, so a rate can exceed that step's. A reaction with no barrier, whose product lies below the bound molecule, is taken straight from the gas, with no wait as that molecule, so its rate is an upper limit. A layer's group that leaves as a molecule counts as lost only once it's in the gas. An H atom that splits off an arriving molecule on a metal is assumed not to return. The rate includes the wait for a molecule, so it can't exceed the collisions, and methods that all reach that limit may still differ on the barrier. Tunnelling, other conformers and a weakly bound molecule's free gliding are left out, so the spread isn't the whole error. These are single steps on an ideal face, and not rates of growth.", "celsius": [250, 400, 550], "pressures_Pa": {"precursor": 10, "inhibitor": 100, "co-reactant": 100}}, "surfaces": {"Mo(110)": {"is": "bare Mo(110)", "work_function_eV": {"r²SCAN+rVV10": 4.74}}, "ZrO₂": {"is": "hydroxylated monoclinic ZrO₂(-111), with 4.5 bridging OH per nm²", "note": "Every OH bridges two Zr, whereas half of those on the like face of HfO₂ are terminal, so the two differ in their sites as well as their cation.", "slab's_band_edges_from_the_vacuum_eV": {"r²SCAN+rVV10": {"highest_filled": -6.52, "lowest_empty": -2.09}, "HSE06-D3(BJ)": {"highest_filled": -7.22, "lowest_empty": -1.67}}}}, "precursor_on_the_clean_surfaces": {"Mo(110)": {"cell": "1.12 nm², 64 atoms before the gas, 3×3 k-points and 540 eV", "doubts": ["Some of these results are doubtful; see the notes after them."], "whole_molecule": {"held_by": "4 bonds between its Mo and the face's Mo, 4 bonds between its O and the face's Mo and 5 bonds between its Cl and the face's Mo", "shortest_distances_Å": {"its Mo to the face's Mo": 2.39, "its O to the face's Mo": 1.91, "its Cl to the face's Mo": 2.51}, "its_most_stretched_bond": "Mo–Cl, by 27%", "bader_charge_of_the_bound_molecule_e": -2.42, "binding_energy_eV": {"r²SCAN+rVV10": -5.06, "rev-vdW-DF2": -4.54, "optB88-vdW": -4.52, "spread": "0.54 eV (11%)"}, "vibrations": "calculated", "desorption": {"log10_prefactor_per_second_at_400_C": 17.6, "log10_rate_constant_per_second": {"r²SCAN+rVV10": [-30.1, -19.5, -12.7], "rev-vdW-DF2": [-25.1, -15.5, -9.5], "optB88-vdW": [-24.9, -15.4, -9.4], "spread": [5.2, 4.1, 3.3]}}}, "fastest_reaction_by_r²SCAN+rVV10_at_400_C": {"equation": "MoO₂Cl₂ → MoO₂Cl* + Cl*", "doubts": ["Some of these results are doubtful; see the notes after them."], "sort": "scission of its Mo–Cl bond", "bader_charge_of_the_gas's_atoms_at_its_end_e": -2.71, "vibrations": "calculated", "notes_on_the_results": {"doubts": ["No barrier was found on the path to its product, so its rate is an upper limit.", "Its reaction energy is that of a lower form of the product, to which no way was calculated."]}}, "other_reactions": [{"equation": "MoO₂Cl₂ → MoOCl* + O* + Cl*, in which further bonds part too", "doubts": ["Some of these results are doubtful; see the notes after them."], "notes_on_the_results": {"doubts": ["Another proposed path, which might be lower, came to nothing in DFT.", "One of its bonds parts where no saddle was located, so its saddle is that of another stage.", "Bonds other than its own changed too, and the energies include that."]}}], "notes_on_the_results": {"doubts": ["The bound molecule has a bond far longer than in the gas (Mo–Cl, by 27%), so it's only loosely called whole.", "The single point of the bound molecule has a force of 0.18 eV/Å, where the run that made its structure had 0.02. That run had no spin, and the single point has moments."]}}, "ZrO₂": {"cell": "1.33 nm², 126 atoms before the gas, 1×1 k-points and 540 eV", "doubts": ["Some of these results are doubtful; see the notes after them."], "whole_molecule": {"held_by": "2 bonds between its Mo and the face's O, 1 bond between its O and the face's Zr, 1 bond between its Cl and the face's Zr, 1 hydrogen bond between its O and the face's H and 1 hydrogen bond between its Cl and the face's H", "shortest_distances_Å": {"its Mo to the face's O": 2.0, "its O to the face's Zr": 2.25, "its Cl to the face's Zr": 2.89}, "its_most_stretched_bond": "Mo–Cl, by 14%", "bader_charge_of_the_bound_molecule_e": -0.31, "binding_energy_eV": {"r²SCAN+rVV10": -2.68, "rev-vdW-DF2": -2.22, "optB88-vdW": -2.38, "HSE06-D3(BJ)": -2.89, "ωB97M-V": -2.69, "spread": "0.67 eV (25%)"}, "vibrations": "calculated", "desorption": {"log10_prefactor_per_second_at_400_C": 17.7, "log10_rate_constant_per_second": {"r²SCAN+rVV10": [-6.8, -1.3, 2.1], "rev-vdW-DF2": [-2.5, 2.1, 4.9], "optB88-vdW": [-4.0, 0.9, 3.9], "HSE06-D3(BJ)": [-8.9, -2.9, 0.8], "ωB97M-V": [-6.9, -1.4, 2.1], "spread": [6.4, 5.0, 4.1]}}}, "fastest_reaction_by_r²SCAN+rVV10_at_400_C": {"equation": "O–H* + MoO₂Cl₂ → O–MoO₂Cl* + HCl", "doubts": ["Some of these results are doubtful; see the notes after them."], "sort": "exchange of its Cl with the face's O–H", "lengths_at_its_top_Å": {"O–H, parting": 0.98, "H–Cl, forming": 2.21, "Mo–O, forming": 2.03}, "reaction_energy_with_the_by_product_in_the_gas_eV": {"r²SCAN+rVV10": -1.97, "rev-vdW-DF2": -1.67, "optB88-vdW": -1.77, "HSE06-D3(BJ)": -2.13, "ωB97M-V": -1.94, "spread": "0.46 eV (23%)"}, "desorption_barrier_of_the_by_product_eV": {"r²SCAN+rVV10": 0.67, "rev-vdW-DF2": 0.58, "optB88-vdW": 0.64, "HSE06-D3(BJ)": 0.68, "ωB97M-V": 0.59, "spread": "0.10 eV (15%)"}, "vibrations": "calculated", "log10_prefactor_per_second_at_400_C": 12.3, "notes_on_the_results": {"doubts": ["One of its bonds parts where no saddle was located, so its saddle is that of another stage."]}}, "other_reactions": [{"equation": "MoO₂Cl₂ → MoO₂Cl* + Cl*", "notes_on_the_results": {"doubts": ["At 400 °C its product mostly falls back."]}}, {"equation": "O–H* + MoO₂Cl₂ → O–MoOCl₂(OH)*", "notes_on_the_results": {"doubts": ["At 400 °C its product mostly falls back."]}}], "notes_on_the_results": {"doubts": ["The face has rearranged under the bound molecule, in that 1 of its Zr–O bonds parted. The binding includes that, and no barrier to it was searched for."]}}}, "inhibitor_on_the_clean_surfaces": {"Mo(110)": {"cell": "1.12 nm², 64 atoms before the gas, 3×3 k-points and 510 eV", "whole_molecule": {"held_by": "2 bonds between its S and the face's Mo", "shortest_distances_Å": {"its S to the face's Mo": 2.42}, "bader_charge_of_the_bound_molecule_e": -0.24, "binding_energy_eV": {"r²SCAN+rVV10": -2.05, "rev-vdW-DF2": -1.85, "optB88-vdW": -1.84, "spread": "0.21 eV (10%)"}, "vibrations": "calculated", "desorption": {"log10_prefactor_per_second_at_400_C": 17.8, "log10_rate_constant_per_second": {"r²SCAN+rVV10": [-0.9, 3.3, 5.9], "rev-vdW-DF2": [1.0, 4.8, 7.1], "optB88-vdW": [1.1, 4.9, 7.2], "spread": [2.0, 1.6, 1.3]}}}, "fastest_reaction_by_r²SCAN+rVV10_at_400_C": {"equation": "BuSH → C₄H₉S* + H*", "sort": "a reaction in which its S–H bond parts", "lengths_at_its_top_Å": {"S–H, parting": 1.41}, "bader_charge_of_the_gas's_atoms_at_its_end_e": -1.1, "reaction_energy_eV": {"r²SCAN+rVV10": -3.77, "rev-vdW-DF2": -3.44}, "vibrations": "calculated and estimated", "log10_prefactor_per_second_at_400_C": 12.4}, "other_reactions": [{"equation": "BuSH → SBu* + H*, by S–H scission", "r²SCAN+rVV10": {"reaction_energy_eV": -3.78}}, {"equation": "BuSH → C₄H₉S* + H*, by C–H scission", "r²SCAN+rVV10": {"reaction_energy_eV": -2.39}}]}, "ZrO₂": {"cell": "1.33 nm², 126 atoms before the gas, 1×1 k-points and 540 eV", "doubts": ["Some of these results are doubtful; see the notes after them."], "whole_molecule": {"held_by": "1 bond between its S and the face's Zr and 1 hydrogen bond between its H and the face's O", "shortest_distances_Å": {"its S to the face's Zr": 2.84, "its H to the face's O": 1.76}, "its_most_stretched_bond": "S–H, by 3%", "bader_charge_of_the_bound_molecule_e": 0.04, "binding_energy_eV": {"r²SCAN+rVV10": -1.14, "rev-vdW-DF2": -1.01, "optB88-vdW": -1.18, "HSE06-D3(BJ)": -1.36, "ωB97M-V": -1.11, "spread": "0.35 eV (31%)"}, "vibrations": "calculated", "desorption": {"log10_prefactor_per_second_at_400_C": 17.5, "log10_rate_constant_per_second": {"r²SCAN+rVV10": [7.6, 9.9, 11.2], "rev-vdW-DF2": [8.9, 10.9, 12.1], "optB88-vdW": [7.3, 9.6, 11.0], "HSE06-D3(BJ)": [5.5, 8.2, 9.9], "ωB97M-V": [8.0, 10.1, 11.5], "spread": [2.7, 2.2]}}}, "fastest_reaction_by_r²SCAN+rVV10_at_400_C": {"equation": "OH* + BuSH → SBu* + H₂O", "sort": "condensation of its S–H with the face's O–H group", "reaction_energy_with_the_by_product_in_the_gas_eV": {"r²SCAN+rVV10": -0.15, "rev-vdW-DF2": -0.1, "optB88-vdW": -0.18, "HSE06-D3(BJ)": -0.51, "ωB97M-V": -0.18, "spread": "0.41 eV (273%)"}, "the_same_with_the_product_settled_to_a_lower_form_which_the_rates_do_not_use_eV": {"r²SCAN+rVV10": -0.37, "rev-vdW-DF2": -0.31, "optB88-vdW": -0.4, "HSE06-D3(BJ)": -0.7, "ωB97M-V": -0.41, "spread": "0.39 eV (105%)"}, "desorption_barrier_of_the_by_product_eV": {"r²SCAN+rVV10": 1.13, "rev-vdW-DF2": 1.0, "optB88-vdW": 1.06, "HSE06-D3(BJ)": 1.04, "ωB97M-V": 1.07, "spread": "0.13 eV (12%)"}, "vibrations": "calculated", "notes_on_the_results": {"doubts": ["No barrier was found on the path to its product."]}}, "other_reactions": [{"equation": "BuSH → SBu* + H*, by S–H scission", "doubts": ["Some of these results are doubtful; see the notes after them."], "r²SCAN+rVV10": {"reaction_energy_eV": -1.33}, "notes_on_the_results": {"doubts": ["At 400 °C its product mostly falls back.", "Its reaction energy is that of a lower form of the product, to which no way was calculated."]}}], "notes_on_the_results": {"doubts": ["The face has rearranged under the bound molecule, in that 1 of its Zr–O bonds parted. The binding includes that, and no barrier to it was searched for."]}}}, "inhibitor_layers": {"Mo(110)": {"form": "a layer of C₄H₉S from BuSH, held by S–Mo bonds (BuSH → C₄H₉S* + ½ H₂)", "molecules_in_the_cell": 9, "molecules_per_nm2": 5.9, "height_Å": 7.8, "bonds_to_the_face": {"S–Mo": {"for_each_molecule": 3.0, "mean_Å": 2.52}}, "share_of_the_face_hidden_from_above": 1.0, "widest_opening_from_above_Å": 0.0, "widest_opening_with_one_missing_Å": 0.5, "energy_of_adding_the_first_eV": {"r²SCAN+rVV10": -3.02, "rev-vdW-DF2": -2.81, "optB88-vdW": -2.8, "spread": "0.22 eV (7%)"}, "loss_by_heat": {"equation": "C₄H₉S* → C₄H₉* + S*", "doubts": ["Some of these results are doubtful; see the notes after them."], "reaction_energy_eV": {"r²SCAN+rVV10": -0.21, "rev-vdW-DF2": -0.24, "optB88-vdW": -0.14, "spread": "0.10 eV (48%)"}, "vibrations": "calculated and estimated", "notes_on_the_results": {"doubts": ["By r²SCAN+rVV10 at 400 °C its product mostly falls back, so its rate of crossing is an upper limit on its decomposing by this path.", "In C₄H₉S* → C₄H₉* + S* nothing was followed to the gas. Its products were reached by no joined path, and may still lie far above their lowest places. So the molecule may decompose nearly as fast as it crosses that top.", "Its reaction energy is that of a lower form of the product, to which no way was calculated.", "The layer is crowded, in that its weakest molecule gains 0.7 eV less than a lone one in r²SCAN+rVV10. Any one molecule's loss can relieve that, so a fast loss may only thin the layer."]}}, "loss_by_H₂": {"equation": "C₄H₉S* + H₂ → BuSH + H*", "doubts": ["Some of these results are doubtful; see the notes after them."], "reaction_energy_with_the_by_product_in_the_gas_eV": {"r²SCAN+rVV10": 1.88, "rev-vdW-DF2": 1.78, "optB88-vdW": 2.0, "spread": "0.22 eV (12%)"}, "vibrations": "calculated", "log10_rate_per_molecule_per_second": {"r²SCAN+rVV10": [-10.2, -2.1], "rev-vdW-DF2": [-7.8, -3.8, -1.6], "optB88-vdW": [-9.7, -5.4, -2.9]}, "notes_on_the_results": {"doubts": ["Its saddle is that of one stage of the reaction, and wasn't joined to the reactants and the product, so a higher one may lie on the way.", "The saddle relaxes back to a split H₂, whose energy is known only in r²SCAN+rVV10. The other methods' rates shift that by their median difference in 35 like losses on this face.", "This is of H₂'s binding. No bound state of the whole molecule was found.", "The layer is crowded, in that its weakest molecule gains 0.7 eV less than a lone one in r²SCAN+rVV10. Any one molecule's loss can relieve that, so a fast loss may only thin the layer."]}}}, "ZrO₂": {"form": "a layer of C₄H₉S from BuSH, held by S–Zr bonds, in place of some of the face's OH (BuSH + OH* → C₄H₉S* + H₂O)", "height_Å": 4.5, "bonds_to_the_face": {"S–Zr": {"for_each_molecule": 1.8, "mean_Å": 2.69}}, "share_of_the_face_hidden_from_above": 0.85, "widest_opening_from_above_Å": 2.2, "widest_opening_with_one_missing_Å": 3.6, "face's_protons_left_in_the_cell": {"O–H": 2}, "energy_of_adding_the_first_eV": {"r²SCAN+rVV10": -0.37, "rev-vdW-DF2": -0.32, "optB88-vdW": -0.41, "HSE06-D3(BJ)": -0.7, "ωB97M-V": -0.4, "spread": "0.38 eV (103%)"}, "loss_by_heat": {"equation": "C₄H₉S* + H* → BuSH", "doubts": ["Some of these results are doubtful; see the notes after them."], "note": "In r²SCAN+rVV10 its top is crossed far faster than this, and the rate is set by the escape of what leaves.", "reaction_energy_with_the_by_product_adsorbed_eV": {"r²SCAN+rVV10": 0.92, "rev-vdW-DF2": 0.84, "optB88-vdW": 0.81, "HSE06-D3(BJ)": 1.05, "ωB97M-V": 1.01, "spread": "0.24 eV (26%)"}, "reaction_energy_with_the_by_product_in_the_gas_eV": {"r²SCAN+rVV10": 2.0, "rev-vdW-DF2": 1.76, "optB88-vdW": 1.96, "HSE06-D3(BJ)": 2.24, "ωB97M-V": 2.14, "spread": "0.48 eV (24%)"}, "vibrations": "calculated", "notes_on_the_results": {"doubts": ["The step C₄H₉S* + H* → BuSH uses up a cell's 2 remaining acidic H, so by itself it can take at most 2 of its 4 molecules, and only thins the layer.", "The layer is crowded, in that its weakest molecule gains 0.4 eV less than a lone one in r²SCAN+rVV10. Any one molecule's loss can relieve that, so a fast loss may only thin the layer."]}}, "loss_by_H₂": {"equation": "C₄H₉S* + H₂ → BuSH + H*", "doubts": ["Some of these results are doubtful; see the notes after them."], "note": "In r²SCAN+rVV10 its top is crossed far faster than this, and the rate is set by the escape of what leaves.", "reaction_energy_with_the_by_product_adsorbed_eV": {"r²SCAN+rVV10": 0.74, "rev-vdW-DF2": 0.76, "optB88-vdW": 0.73, "HSE06-D3(BJ)": 0.74, "ωB97M-V": 0.63, "spread": "0.13 eV (18%)"}, "reaction_energy_with_the_by_product_in_the_gas_eV": {"r²SCAN+rVV10": 1.93, "rev-vdW-DF2": 1.86, "optB88-vdW": 2.05, "HSE06-D3(BJ)": 2.06, "ωB97M-V": 1.92, "spread": "0.20 eV (10%)"}, "vibrations": "calculated", "log10_rate_per_molecule_per_second": {"r²SCAN+rVV10": [-9.0, -5.0, -2.6], "rev-vdW-DF2": [-8.4, -4.5, -2.2], "optB88-vdW": [-10.2, -6.0, -3.3], "HSE06-D3(BJ)": [-10.3, -6.0], "ωB97M-V": [-8.9, -5.0, -2.5]}, "notes_on_the_results": {"doubts": ["A stretch of its way has no located saddle, and a higher one may lie there.", "Bonds changed as its surface was relaxed, so that may differ from its description.", "The layer is crowded, in that its weakest molecule gains 0.4 eV less than a lone one in r²SCAN+rVV10. Any one molecule's loss can relieve that, so a fast loss may only thin the layer."]}}}}, "precursor_on_a_full_layer": {"ZrO₂": {"note": "These take the layer as given, though r²SCAN+rVV10 doesn't show it to stay at 250 or 400 or 550 °C.", "cell": "1.33 nm², with 174 atoms in the slab and its layer, 1×1 k-points and a cutoff of 540 eV", "not_searched": ["The clean face's reaction O–H* + MoO₂Cl₂ → O–MoOCl₂(OH)* wasn't searched here.", "The clean face's reaction MoO₂Cl₂ → MoO₂Cl* + Cl* wasn't searched here."], "whole_molecule": {"held_by": "bonding of its O to the face's Zr, bonding of its Mo to an inhibitor's S, bonding of its Cl to the face's Zr, bonding of its Mo to the face's O and hydrogen bonding of its Cl to the face's H", "shortest_distances_Å": {"its Cl to the face's Zr": 2.66, "its Mo to an inhibitor's S": 2.51, "its O to the face's Zr": 2.25}, "height_of_its_Mo_above_the_undisturbed_layer's_highest_heavy_atom_Å": -3.5, "bader_charge_of_the_bound_molecule_e": -0.36, "binding_energy_eV": {"r²SCAN+rVV10": -2.13, "rev-vdW-DF2": -1.84, "optB88-vdW": -2.03, "HSE06-D3(BJ)": -2.33, "ωB97M-V": -2.18, "spread": "0.49 eV (23%)"}, "vibrations": "estimated", "desorption": {"log10_prefactor_per_second_at_400_C": 18.7, "log10_rate_constant_per_second": {"r²SCAN+rVV10": [-1.2, 3.2, 6.0], "rev-vdW-DF2": [1.6, 5.4, 7.8], "optB88-vdW": [-0.2, 4.0, 6.7], "HSE06-D3(BJ)": [-3.2, 1.7, 4.8], "ωB97M-V": [-1.7, 2.9, 5.7], "spread": [4.8, 3.7, 3.0]}}}, "other_reactions": [{"equation": "[C₄H₉S]* + MoO₂Cl₂ → Cl* + [C₄H₉S]MoO₂Cl*, where the inhibitor's group is in square brackets", "doubts": ["Some of these results are doubtful; see the notes after them."], "notes_on_the_results": {"doubts": ["Its top is a constrained structure, and no saddle.", "At 400 °C its product mostly falls back.", "No top was located before its product, and none is given. A constrained structure beyond that product stands in for one in its rates, which would be about the same without it.", "The surface without what leaves was built afresh from the undisturbed layer, which gave a lower form than the search's own. No path to that form was searched.", "In that form its ligand is on a like atom near the one that its path reached."]}}, {"equation": "MoO₂Cl₂ → its products* (Mo–Cl parted)", "doubts": ["Some of these results are doubtful; see the notes after them."], "notes_on_the_results": {"doubts": ["No barrier was found.", "At 400 °C its product mostly falls back.", "That nothing hinders its way from the gas is the learned potential's finding alone."]}}]}}, "precursor_on_a_layer_with_one_molecule_missing": {"Mo(110)": {"note": "These take the layer as given, though r²SCAN+rVV10 doesn't show it to stay at 250 or 400 or 550 °C.", "cell": "1.54 nm², with 200 atoms in the slab and its layer, 2×2 k-points and a cutoff of 540 eV", "doubts": ["Some of these results are doubtful; see the notes after them."], "not_searched": ["The products of scission of its Mo–Cl bond didn't keep their bonds as DFT relaxed them."], "whole_molecule": {"held_by": "the charge that it has traded with the surface, with no bond or hydrogen bond, going by distances", "shortest_distances_Å": {"its Mo to an inhibitor's H": 3.21}, "height_of_its_Mo_above_the_undisturbed_layer's_highest_heavy_atom_Å": 1.0, "bader_charge_of_the_bound_molecule_e": -0.6, "binding_energy_eV": {"r²SCAN+rVV10": -1.08, "rev-vdW-DF2": -0.75, "optB88-vdW": -0.92, "spread": "0.33 eV (31%)"}, "vibrations": "estimated", "desorption": {"log10_prefactor_per_second_at_400_C": 16.4, "log10_rate_constant_per_second": {"r²SCAN+rVV10": [7.4, 9.4, 10.7], "rev-vdW-DF2": [10.6, 11.9, 12.7], "optB88-vdW": [8.9, 10.6, 11.6], "spread": [3.2, 2.5, 2.0]}}}, "notes_on_the_results": {"doubts": ["The whole precursor binds more strongly once it has entered between the inhibitors, which is listed as a reaction.", "The bound precursor is partly or wholly an ion, with no bond to the face or the layer. Such ions repel, so this binding holds only for about one to a cell, and doesn't show that they would fill the sites. No hybrid checked that transfer of charge, which semilocal functionals tend to overstate."]}}, "ZrO₂": {"note": "These take the layer as given, though r²SCAN+rVV10 doesn't show it to stay at 250 or 400 or 550 °C.", "cell": "1.33 nm², with 162 atoms in the slab and its layer, 1×1 k-points and a cutoff of 540 eV", "doubts": ["Some of these results are doubtful; see the notes after them."], "not_searched": ["The clean face's reaction O–H* + MoO₂Cl₂ → O–MoOCl₂(OH)* wasn't searched here.", "The clean face's reaction MoO₂Cl₂ → MoO₂Cl* + Cl* wasn't searched here."], "whole_molecule": {"held_by": "bonding of its Mo to an inhibitor's S, bonding of its Cl to the face's Zr, bonding of its Mo to the face's O, hydrogen bonding of its O to the face's H and hydrogen bonding of its Cl to the face's H", "shortest_distances_Å": {"its Mo to the face's O": 2.22, "its Cl to the face's Zr": 2.69, "its Mo to an inhibitor's S": 2.46}, "height_of_its_Mo_above_the_undisturbed_layer's_highest_heavy_atom_Å": -2.9, "bader_charge_of_the_bound_molecule_e": -0.38, "binding_energy_eV": {"r²SCAN+rVV10": -2.38, "rev-vdW-DF2": -1.99, "optB88-vdW": -2.16, "HSE06-D3(BJ)": -2.61, "ωB97M-V": -2.54, "spread": "0.62 eV (26%)"}, "vibrations": "estimated", "desorption": {"log10_prefactor_per_second_at_400_C": 18.7, "log10_rate_constant_per_second": {"r²SCAN+rVV10": [-3.6, 1.4, 4.5], "rev-vdW-DF2": [0.1, 6.9], "optB88-vdW": [-1.5, 3.0, 5.9], "HSE06-D3(BJ)": [-5.9, -0.4, 3.1], "ωB97M-V": [-5.2, 0.1, 3.5]}}}, "fastest_reaction_by_r²SCAN+rVV10_at_400_C": {"equation": "[C₄H₉S]* + MoO₂Cl₂ → Cl* + [C₄H₉S]MoO₂Cl, where the inhibitor's group is in square brackets", "doubts": ["Some of these results are doubtful; see the notes after them."], "sort": "an attack at the S that anchors the inhibitor, with a ligand going to the face's Zr", "reaction_energy_with_the_by_product_in_the_gas_eV": {"r²SCAN+rVV10": -0.19, "rev-vdW-DF2": -0.17, "optB88-vdW": -0.06, "HSE06-D3(BJ)": -0.07, "ωB97M-V": -0.12, "spread": "0.13 eV (68%)"}, "vibrations": "estimated", "notes_on_the_results": {"doubts": ["Its energy rises all the way to its products, with no transition state.", "The surface without what leaves was built afresh from the undisturbed layer, which gave a lower form than the search's own. No path to that form was searched."]}}, "notes_on_the_results": {"doubts": ["D3's coefficients for Mo switch near these structures, by a step of about 0.13 eV for each such atom, so HSE06-D3(BJ)'s values are less sure."]}}}, "comparison": {"about": "These are calculated steps on ideal slabs, and no forecast of whether or where a film grows, even where the methods agree. A rule that we built on such steps called 22 of 50 published cases of selective deposition rightly (44%), where always saying “no selectivity” gets 25. What follows comes from the same states as the rates above. The precursor's uptake is how often an empty site gains it for at least a second. Where the bound molecule stays that long, every collision is assumed to count, less any that a calculated saddle before that state turns back. Otherwise it's the collisions times the chance of its likeliest reaction that leaves its central atom there. It has a range where a product can fall back or carry that atom off, or where the whole molecule, if it ignored its neighbours, would fill most sites but leaves within a second, as the further step that uses that state up takes a second or no time. Where r²SCAN+rVV10 has a by-product leave within that second, its calculated exit is the further step, and gives no range. By our own criterion the inhibitor stays where a lone molecule takes the layer's form within 100 s at 100 Pa, and then can't return to the gas within a second. A form that loses an H to a metal, or an acidic one to a bare metallic nitride's N or a metal's adsorbed O (whose hop to the metal is assumed), stays instead unless it's over 0.2 eV uphill in free energy, with that H adsorbed or gone as H₂ at 0.1 Pa, and always where we lack the H's energy. The layer is then taken to be complete, unless heat removes one of its molecules, or takes one over the top of a scission on a metal (other than a β hydrogen's), within a second, which may only thin it, and the precursor then has no rate. Nor has it where a form that wouldn't last crosses such a top, or loses one of two fragments other than H, sooner than it returns to the gas. Otherwise, where no form stays the surface is taken to be clean, though a few molecules may still break there, and where only another form does, whose layer wasn't calculated, the precursor has no rate. A layer is full by our own cut-off on what a further molecule gains, and a missing molecule's site is as it was before the inhibitor came. Further bonds, cross-links and reactions of a molecule's leftover ligands are left out, and only a few sorts of loss were searched. A form that has given off a by-product is assumed not to return, though on a hydroxylated oxide it might, by taking a neighbouring OH's proton.", "the_inhibitor's_fate": {"Mo(110)": {"r²SCAN+rVV10": ["thins or decomposes", "thins or decomposes", "thins or decomposes"], "rev-vdW-DF2": ["thins or decomposes", "thins or decomposes", "thins or decomposes"], "optB88-vdW": ["thins or decomposes", "thins or decomposes", "thins or decomposes"]}, "ZrO₂": {"r²SCAN+rVV10": ["is thinned by heat", "is thinned by heat", "is thinned by heat"], "rev-vdW-DF2": ["is thinned by heat", "is thinned by heat", "thins or decomposes"], "optB88-vdW": ["is thinned by heat", "is thinned by heat", "is thinned by heat"], "HSE06-D3(BJ)": ["stays", "is thinned by heat", "is thinned by heat"], "ωB97M-V": ["stays", "is thinned by heat", "is thinned by heat"]}}, "log10_of_the_precursor's_uptake_on_Mo(110)_over_that_on_ZrO₂": {"without the inhibitor": {"r²SCAN+rVV10": [0.0, 0.0, 0.0], "rev-vdW-DF2": [0.0, 0.0, 0.0], "optB88-vdW": [0.0, 0.0, 0.0], "spread": [0.0, 0.0, 0.0]}}, "at_400_C": {"without the inhibitor": "By r²SCAN+rVV10, on Mo(110) the precursor binds by 5.1 eV and stays, and is assumed to be taken up at every collision, which is an upper limit, as any barrier on its way in is left out. On Mo(110) its bound state already has a bond far longer than in the gas, and so is partly reacted. On ZrO₂ the precursor binds by 2.7 eV and stays, and is assumed to be taken up at every collision, which is an upper limit, as any barrier on its way in is left out. On ZrO₂ the face has to rearrange to reach its bound state. Its calculated uptake is within tenfold on the two by all 3 methods. It's over 1 s⁻¹ on both by all 3 methods."}}, "run_times": {"about": "Measured hours of all the calculations that this pair draws on, most of which other records share. A card is a GPU.", "programs": ["dft", "dft", "PET-MAD-S 1.6.0", "dft-python", "simple-dftd3 1.7"], "r²SCAN+rVV10": {"core_hours": 2091.37}, "rev-vdW-DF2": {"core_hours": 273.42}, "optB88-vdW": {"core_hours": 312.54}, "HSE06-D3(BJ)": {"core_hours": 9.65, "card_hours": 0.33}, "ωB97M-V": {"core_hours": 27.66, "card_hours": 0.73}, "searches, and other runs": {"core_hours": 985.77, "card_hours": 0.32}}}